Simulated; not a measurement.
{"formula": "Bi3FeMo2O12", "space_group": "C2/c", "property": "refractive index and optical absorption", "method": {"name": "r²SCAN+U by independent particles, moved to HSE06's gap, without excitons, local fields, phonons or spin–orbit coupling", "program": "dft", "known_error": "We have no test on magnets, and in our tests on 54 other crystals with direct gaps over 1.2 eV, it missed the refractive index measured below the gap by 3% on average."}, "notes": ["In a magnet one shift for all transitions is crude, and those within an ion's own shell, which colour many such crystals, are missing. If p, d or f levels of Bi form a band edge, spin–orbit coupling mixes them, which can brighten a weak or forbidden transition, though not one that parity forbids, and can shrink the spread between polarisations.", "Spin–orbit coupling, which is left out, narrows the band gap by an estimated 0.13 eV, and may move the onsets by as much.", "The onsets share the error of HSE06's gap. In our tests on 44 magnetic insulators of 3d metals, HSE06 missed the measured gap, mostly an edge of absorption, by 0.7 eV on average, and was usually too wide.", "The remaining notes are on the crystal's structure and ground state.", "In our tests on oxides, the gap in r²SCAN with a U missed measured ones by 0.5 eV on average, and was about as often too wide as too narrow.", "With spin–orbit coupling a gap in r²SCAN+U is usually too narrow, so it needn't be nearer the real one than the gap without.", "r²SCAN+U can choose the wrong magnetic order, or give one to a crystal that really has none."], "caution": "The crystal's structure or ground state is in some doubt; see the notes after the results.", "values": {"refractive_index_at_long_wavelengths": 2.31, "electronic_permittivity": 5.33, "refractive_index_at_589_nm": 2.41, "refractive_index_at_589_nm_by_polarisation": {"along b": 2.33, "at 29° from a": 2.43, "at 46° from c": 2.46}, "birefringence_at_long_wavelengths": 0.094, "birefringence_at_589_nm": 0.124, "abbe_number": 17, "onset_of_direct_absorption_at_1_per_μm_eV": 3.6, "onset_above_band_gap_eV": 0.03, "onset_of_direct_absorption_at_10_per_μm_eV": 3.87, "direct_absorption_at_589_nm_per_μm": 0, "efficiency_of_an_ideal_solar_cell_0.5_μm_thick_by_direct_absorption_percent": 0.9}, "structure": {"cell": {"a": 16.95, "b": 11.656, "c": 5.283, "beta": 107.41}, "sites": [["Bi", "4e", 0, 0.1537, 0.25], ["Bi", "8f", 0.1515, 0.3873, 0.4071], ["Fe", "4e", 0, 0.6198, 0.25], ["Mo", "8f", 0.1684, 0.1275, 0.924], ["O", "8f", 0.0497, 0.2953, 0.5277], ["O", "8f", 0.0876, 0.4583, 0.0056], ["O", "8f", 0.092, 0.0464, 0.6963], ["O", "8f", 0.1153, 0.2089, 0.1178], ["O", "8f", 0.2171, 0.2123, 0.74], ["O", "8f", 0.2464, 0.0415, 0.1423]], "relaxed_in": "r²SCAN+U (U = 2.5 eV on Fe and 2.7 eV on Mo)", "starting_structure": "a calculated one from the Materials Project"}, "ground_state": {"method": "r²SCAN+U", "program": "dft", "energy_above_hull_meV_per_atom": 0, "magnetic_order": "antiferromagnetic"}, "notes_on_the_results": {"notes": ["Every transition is moved up by 0.82 eV, which makes the least direct gap 3.57 eV, as in HSE06. That is also its band gap, to within 0.02 eV.", "The transition across r²SCAN+U's least direct gap is weak: its Kane energy 2|p|²/m is 0.08 eV, as a mean over polarisations. The first transition at that point whose mean Kane energy is 1 eV or more lies 0.99 eV higher.", "Some polarisation reaches 1 per μm at 3.57 eV, and at 3.86 eV all of them do, a spread of 0.29 eV. The first polarisation lies along c and the last along b, 86° apart.", "Up to 11 eV, the mean ε₂, smoothed, has peaks of 6.6 at 5.9 eV and 7.1 at 8.5 eV.", "The remaining notes are on the crystal's structure and ground state.", "The ground state's band edges weren't searched for again with spin–orbit coupling, so its gap with that may be too wide."]}, "run_times": {"this_property": ["HSE06 single point with band energies (72 atoms, 8 k-points, bands at 3 k-points, spin-polarised): 6.0 min on 32 vCPUs (AMD EPYC).", "r²SCAN+U single point with independent-particle optics (72 atoms, 48 k-points, 273 empty bands, spin-polarised): 2.3 h on 32 vCPUs (AMD EPYC).", "r²SCAN+U single point with independent-particle optics (72 atoms, 48 k-points, 1 k-point for the optics, 171 empty bands, spin-polarised): 19 min on 16 vCPUs (AMD EPYC).", "Together these used 81 vCPU-hours."]}}